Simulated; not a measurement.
{"formula": "Cd2ZnS3", "space_group": "Imm2", "property": "doping limits", "method": {"name": "r²SCAN supercells of the charged native defects, at one k-point, corrected for their size, and set against HSE06's band edges", "program": "VASP 6.6.1, with our DFT code for the band edges and the permittivity, and pydefect 0.10.1 for the correction", "known_error": "Where two crystals' limits differed by 0.75 eV or more, the one with the lower value had reached the higher measured carrier density in 26 of 26 p-type pairs, mostly against three oxides, and 36 of 47 n-type ones, and in wide gaps the limits can be too hopeful by 0.7 eV or more."}, "notes": ["The limits are from vacancies of Cd, Zn and S; interstitial Cd, Zn and S; the antisites S on Cd, S on Zn, Cd on S and Zn on S. Net charges are in brackets, with any spin. With its electrons paired, each is taken at its usual charges, or, if it has none, at growing charges of both signs, up to one that is too great for it, and beyond 4 only as far as its ions' full charges lead. Unpaired electrons are tried where one of those states has a level for them. A listed state needn't be the defect's stable one anywhere in the gap, and at a high charge may include carriers that the host traps beside it. The supercell has 48 atoms, and its images lie 9.9 Å apart. There, at one mean-value k-point, away from Γ, VASP relaxed 72 defect structures with PBEsol, and then, with r²SCAN, each defect's best at each charge that it held. A relaxation stops, often at its first step in the second functional, once it is predicted to gain under 4 meV more in the first or 8 meV in the second, and that gain is counted. One that runs out of steps may have up to 50 meV left. The size correction (after Kumagai and Oba) uses a static permittivity of 8.9 to 9.2 by axis.", "A limit is the Fermi level at which the first of these native defects costs nothing, and says nothing of whether a dopant dissolves or is shallow.", "The remaining notes are on the crystal's structure and ground state.", "The gap in r²SCAN is typically 20 to 30% too narrow, by our tests."], "caution": "Some of these results are doubtful; see the notes after them.", "values": {"host_band_gap_eV": 2.37, "p_type_limit_above_valence_band_eV": -0.08, "n_type_limit_below_conduction_band_eV": -0.64, "growth_for_these_limits": "the best for each doping"}, "structure": {"cell": {"a": 4.013, "b": 12.119, "c": 5.743}, "sites": [["Cd", "4d", 0, 0.3368, 0], ["Zn", "2a", 0, 0, 0.0013], ["S", "2b", 0, 0.5, 0.7219], ["S", "4d", 0, 0.1578, 0.7689]], "relaxed_in": "r²SCAN", "starting_structure": "a calculated one from the Alexandria database"}, "ground_state": {"method": "r²SCAN", "program": "our DFT code", "energy_above_hull_meV_per_atom": 12, "magnetic_order": "none"}, "notes_on_the_results": {"notes": ["Aligned by the mean electrostatic potential, HSE06's valence-band top lies 0.40 eV below r²SCAN's, and its conduction-band bottom 0.20 eV above r²SCAN's, whose gap is 1.76 eV with the supercell's settings. The chemical potentials are bounded by the crystal's competing phases, calculated in our DFT code with r²SCAN at 0 K. Any lower form of its own formula is ignored. These energies put the crystal 12 meV per atom above its competing phases of other formulas, which is within the functional's error, so it is taken as level with them, which narrows the chemical potentials' range or fixes them.", "p-type limit: −0.08 eV, counted from the valence-band top into the gap, and so inside the band. Only with the Fermi level there would interstitial Zn (2+) cost nothing. By HSE06's edges that is too near the edge to tell whether p-type doping is hindered. This is with chemical potentials, counted from the elements at 0 K, of −1.62 eV for Cd, −1.96 eV for Zn and 0.00 eV for S, in equilibrium with elemental S, solid CdS from the Materials Project and solid ZnS from the Materials Project.", "In that growth, with the Fermi level at the valence-band top, the formation energies, in the order in which the donors would pin it, are 0.16 eV for interstitial Zn (2+), 0.45 eV for the S vacancy (2+), 0.52 eV for interstitial Cd (2+), 1.49 eV for S on Zn (3+, spin 1/2), 1.04 eV for S on Zn (2+), 2.19 eV for Cd on S (4+), 2.36 eV for Zn on S (4+), 2.52 eV for S on Zn (4+), 2.61 eV for S on Cd (4+), 1.36 eV for S on Cd (2+), 2.07 eV for S on Cd (3+, spin 1/2), 2.65 eV for Cd on S (3+, spin 1/2), 2.87 eV for Zn on S (3+, spin 1/2), 2.36 eV for Cd on S (2+), 1.34 eV for S on Zn (+, spin 1/2), 1.39 eV for S on Cd (+, spin 1/2), 3.07 eV for Zn on S (2+), 2.69 eV for interstitial Zn (+, spin 1/2), 2.82 eV for interstitial Cd (+, spin 1/2), 4.14 eV for Cd on S (+, spin 1/2) and 4.73 eV for Zn on S (+, spin 1/2). Where a defect costs more at a greater charge, by these energies it never takes that charge with the Fermi level in the gap. Interstitial Zn (2+) has 4 S at 2.37 to 2.40 Å.", "n-type limit: −0.64 eV, counted from the conduction-band bottom into the gap, and so inside the band. Only with the Fermi level there would the Zn vacancy (2−) and the Cd vacancy (2−) cost nothing. This is with chemical potentials, counted from the elements at 0 K, of 0.00 eV for Cd, −0.34 eV for Zn and −1.62 eV for S, in equilibrium with elemental Cd, solid CdS from the Materials Project and solid ZnS from the Materials Project.", "In that growth, with the Fermi level at the conduction-band bottom, the formation energies, in the order in which the acceptors would pin it, are 1.29 eV for the Zn vacancy (2−), 1.29 eV for the Cd vacancy (2−), 2.15 eV for the S vacancy (2−), 6.66 eV for Cd on S (4−), 6.70 eV for Zn on S (4−), 5.18 eV for Zn on S (3−, spin 1/2), 5.25 eV for Cd on S (3−, spin 1/2), 1.77 eV for the S vacancy (−, spin 1/2), 3.71 eV for Zn on S (2−), 3.79 eV for Cd on S (2−), 4.12 eV for interstitial S (2−), 2.65 eV for the Zn vacancy (−, spin 1/2), 2.73 eV for the Cd vacancy (−, spin 1/2), 3.07 eV for Cd on S (−, spin 1/2), 3.14 eV for Zn on S (−, spin 1/2) and 3.78 eV for interstitial S (−, spin 1/2). Where a defect costs more at a greater charge, by these energies it never takes that charge with the Fermi level in the gap. Around the Zn vacancy (2−), its 4 nearest S (at first 2.33 to 2.37 Å away) move about 0.05 Å inwards.", "A hole or an electron in a wide orbital that is made of a band's own states is taken to move with that band's edge from r²SCAN to HSE06. The formation energies above include that change, which is 0.40 eV for S on Cd (3+, spin 1/2)."]}, "run_times": {"this_property": ["Our DFT code, r²SCAN single point (6 atoms, 64 k-points): 4 s on 4 vCPUs (Intel Xeon 6975P-C).", "Our DFT code, HSE06 single point (6 atoms, 72 k-points): 13 s on 16 vCPUs (AMD EPYC).", "Our DFT code, r²SCAN single point with band energies (6 atoms, 135 k-points, bands at 4 k-points): 7 s on 4 vCPUs (Intel Xeon 6975P-C).", "Our DFT code, r²SCAN DFPT Γ-point phonons, permittivity and Born charges with their ground state (6 atoms, 120 k-points, 540-point k-mesh for the density and further k-points of its own for the field's response): 2.2 min on 4 vCPUs (Intel Xeon 6975P-C).", "pydefect, finite-size charge corrections, 111 runs: 1 to 4 s each on 4 vCPUs, summing to 3.8 min.", "Its runs, timed or not, include those on the perfect crystal, and any on an element, but not those behind its hull of competing phases."]}}